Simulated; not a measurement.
{"formula": "Th7Rh3", "space_group": "P6_3mc", "property": "relaxed structure and ground state", "method": {"name": "HSEsol", "program": "dft", "in_general": "The crystal is relaxed with density functional theory in a plane-wave PAW code, using HSEsol, a hybrid of PBEsol with a quarter of exact exchange at short range, with spin. DFT starts from a learned potential's guess (PET-MAD or PET-OMat) where that lies near the starting structure, and from the starting structure too where the guess goes far. A few collinear magnetic orders are tried wherever a moment survives, and the relaxation keeps the starting symmetry unless such an order lowers it. All this is at 0 K, for perfectly ordered crystals, without zero-point energy, spin–orbit coupling, a Hubbard U or long-range dispersion forces. Here r²SCAN relaxes each crystal first and searches its magnetic orders. HSEsol then relaxes it again on a coarser k-mesh, and its energy is corrected to the usual mesh by the change that r²SCAN shows between the two. In HSE06, where we tested it, that leaves an error of about 2 meV per atom in an insulator, and up to 20 in a metal. Where both functionals give a crystal no moments and a gap of over 0.15 eV, and r²SCAN shows that the coarser mesh displaces its structure, that is corrected in the same way.", "caveats": ["HSEsol keeps HSE06's screening length, which HSE06's authors chose partly by its agreement with 13 solids' measured band gaps."]}, "notes": ["Thorium has no stable isotope, so this crystal is radioactive.", "HSEsol began from r²SCAN's result, and ran on a coarser k-mesh. Its energy is corrected to the usual mesh by the change that r²SCAN shows between the two, which in a metal leaves it uncertain by 5 to 20 meV per atom."], "structure": {"cell": {"a": 9.895, "c": 6.235}, "sites": [["Th", "2b", "1/3", "2/3", 0], ["Th", "6c", 0.1273, 0.8727, 0.1588], ["Th", "6c", 0.4592, 0.5408, 0.4586], ["Rh", "6c", 0.184, 0.816, 0.7111]], "relaxed_in": "HSEsol", "starting_structure": "a measured one from the Crystallography Open Database", "before_relaxation": {"space_group": "P6_3mc", "cell": {"a": 10.028, "c": 6.293}, "sites": [["Th", "2b", "1/3", "2/3", 0], ["Th", "6c", 0.126, 0.874, 0.19], ["Th", "6c", 0.456, 0.544, 0.47], ["Rh", "6c", 0.185, 0.815, 0.75]]}}, "values": {"volume_Å3_per_atom": 26.44, "density_g_per_cm3": 12.14, "formation_energy_eV_per_atom": -0.686, "band_gap_eV": 0.0, "magnetic_order": "none"}, "measured": ["Measured at an unlisted temperature: a = 10.028 Å and c = 6.293 Å (Ferro and Rambaldi, Acta Crystallographica 14, 1094, 1961; COD 2310902). The relaxed volume is 3.5% smaller. In the measured cell, the relaxed fractional coordinates put every atom within 0.16 Å of its measured place. One Th atom's 3 nearest Rh in the measured crystal lie at a mean of 3.02 Å, and in the relaxed one the same atoms lie at a mean of 3.13 Å. Either the calculation or the measurement may be at fault, since published coordinates are often much less sure than the cell."], "notes_on_the_results": {"notes": ["Relaxed Th₇Rh₃: space group P6_3mc, 20 atoms in the primitive cell, 26.44 Å³ per atom, 12.14 g/cm³", "Neighbours: Th1 has 3 Rh at 3.13 Å and 12 Th at 3.57 to 4.01 Å. Th2 has 4 Rh (2 at 2.82, 1 at 2.96 and 1 at 3.58 Å) and 11 Th at 3.61 to 3.80 Å. Th3 has 4 Rh (2 at 2.86 and 2 at 3.53 Å, the nearest two 102° apart) and 11 Th at 3.42 to 4.01 Å. Rh has 9 Th (6 at 2.82 to 3.13 and 3 at 3.53 to 3.58 Å).", "Formation energy: −0.686 eV per atom, from fcc Th (space group Fm-3m) and fcc Rh (space group Fm-3m).", "Magnetism: no moments. No lower state with moments came from a search in r²SCAN, or from a start with high spins in HSEsol.", "r²SCAN had relaxed the crystal to 27.29 Å³ per atom.", "Band gap (HSEsol): none, so it is a metal."]}, "run_times": {"this_calculation": ["r²SCAN single point, 3 runs (20 atoms): from 14 s (16 k-points) to 2.5 min (36 k-points, spin-polarised) on 4 vCPUs (AMD EPYC), summing to 3.3 min.", "r²SCAN single point, 11 runs (20 atoms): from 22 s (200 k-points) to 2.0 min (96 k-points, spin-polarised, light settings) on 16 vCPUs, summing to 11 min.", "r²SCAN relaxation (20 atoms, 96 k-points, 7 steps): 51 s on 16 vCPUs (AMD EPYC).", "HSEsol single point, 3 runs (20 atoms, 16 k-points): from 8.5 min to 15 min (spin-polarised) on 16 vCPUs (Intel Xeon), summing to 33 min.", "HSEsol relaxation (20 atoms, 16 k-points, 8 steps): 15 min on 16 vCPUs (AMD EPYC).", "Together these used 16 vCPU-hours."]}}